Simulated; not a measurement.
{"formula": "FeNi2", "space_group": "I4_1/amd", "property": "relaxed structure and formation energy", "method": {"name": "r²SCAN", "program": "dft", "known_error": "On magnetic metals in our tests, it missed measured formation enthalpies by 0.08 eV per atom and volumes by 2% on average. Its competing phases and elements may have used one too. Put on one zero, their energies agreed within 0.13 meV per atom in nine of ten, but about one magnetic run in fifty ended in another state."}, "notes": ["A learned potential took the relaxation's first steps, and DFT finished it. No distortion of lower symmetry was looked for, except any that an order of spins or orbitals brings, so the crystal may be unstable against one.", "The hull is built from a list of measured and predicted phases of these elements, in the same method. Most of those were relaxed by a learned potential and then loosely by DFT, which in a few left the potential's cell as it was.", "In our tests the cohesive energies of 22 transition metals missed by 0.4 eV per atom on average, and a compound carries its elements' errors in proportion.", "The states at the Fermi level are averaged over about 0.1 eV.", "A label such as Ni1 counts that element's sites, in the structure's order.", "The formation energy is relative to ferromagnetic bcc Fe and ferromagnetic fcc Ni.", "r²SCAN puts the magnetic metals Cr, Fe and Co too low in energy beside many of their compounds, so one that has been made can seem unstable, most of all where that element is among its competing phases. In our tests, the formation energies of CoSb, Co₂P, Zr₂Co, HfCo₂, FeGe, FeSi and Cr₃Si lay about 0.1 to 0.2 eV per atom above measured ones, but those of Pt's alloys with Cr or Fe (CrPt₃, FePt, FePt₃ and Fe₃Pt) lay about as far below.", "r²SCAN can give a metal moments that are too large, or that the real one lacks, and can choose the wrong order."], "structure": {"origin_choice": 2, "cell": {"a": 3.523, "c": 21.236}, "sites": [["Fe", "8e", 0, 0.25, 0.2932], ["Ni", "8e", 0, 0.25, 0.125], ["Ni", "8e", 0, 0.25, 0.7921]], "relaxed_in": "r²SCAN", "before_relaxation": {"source": "a calculated one from the Alexandria database", "space_group": "I4_1/amd", "origin_choice": 2, "cell": {"a": 3.558, "c": 21.199}, "sites": [["Fe", "8e", 0, 0.25, 0.2923], ["Ni", "8e", 0, 0.25, 0.1247], ["Ni", "8e", 0, 0.25, 0.7919]]}}, "values": {"formation_energy_eV_per_atom": -0.106, "energy_above_hull_meV_per_atom": 15, "cohesive_energy_eV_per_atom": 4.76, "band_gap_eV": 0.0, "states_at_fermi_level_per_eV_per_atom": 0.95, "unenhanced_sommerfeld_coefficient_mJ_per_K2_per_mol_of_atoms": 2.24, "density_g_per_cm3": 8.73, "volume_Å3_per_atom": 10.98, "magnetic_order": "ferromagnetic", "kind_of_order_is_decided_in_this_method": true, "net_moment_μB_per_formula_unit": 4.45, "dimensions_of_bonding": 3, "is_polar": false, "nearest_neighbours_Å": {"Fe–Ni": 2.47, "Ni–Ni": 2.49}, "neighbours": {"Fe": "10 Ni (4 at 2.47, 4 at 2.49 and 2 at 2.53 Å) and 2 Fe at 2.54 Å [cuboctahedron]", "Ni1": "4 Fe at 2.47 Å and 8 Ni at 2.49 Å [cuboctahedron]", "Ni2": "6 Ni (4 at 2.49 and 2 at 2.51 Å) and 6 Fe (4 at 2.49 and 2 at 2.53 Å) [cuboctahedron]"}, "lowest_mixture_of_other_formulas": [{"formula": "FeNi3", "space_group": "Pm-3m", "share_of_atoms": 0.667, "formation_energy_eV_per_atom": -0.13, "structure_is_from": "the Materials Project"}, {"formula": "FeNi", "space_group": "P4/mmm", "share_of_atoms": 0.333, "formation_energy_eV_per_atom": -0.105, "structure_is_from": "the Materials Project"}], "energy_above_that_mixture_meV_per_atom": 15}, "measured": ["Measured on FeNi2 (awaruite, Pm-3m): density 8.1 g/cm³ (natural mineral, specific gravity, minor Co, S and SiO2).", "Measured on FeNi2 (alloy, Fm-3m): saturation moment per atom 1.444 μB (2 K, SQUID)."], "notes_on_the_results": {"notes": ["Learned potentials relaxed some other structures of this formula and put them higher, and DFT didn't calculate them. The nearest is in space group Fd-3m, and is estimated to lie about 160 meV per atom higher.", "The relaxed crystal is itself among the listed phases, one from Alexandria."]}, "run_times": {"relaxation_and_ground_state": ["The learned potential PET-OMat, first guess at the structure, which DFT may not use (12 atoms): 8 s on 4 vCPUs (Intel Xeon).", "r²SCAN single point, 9 runs (12 atoms): from 10 s (324 k-points, light settings) to 57 s (324 k-points, spin-polarised, light settings) on 4 vCPUs (AMD EPYC), summing to 4.0 min.", "r²SCAN single point, 9 runs (spin-polarised): from 18 s (12 atoms, 675 k-points) to 47 s (48 atoms, 100 k-points, light settings) on 16 vCPUs (AMD EPYC), summing to 4.2 min.", "r²SCAN relaxation, 5 runs (spin-polarised): from 18 s (12 atoms, 288 k-points, 5 steps) to 62 s (24 atoms, 192 k-points, 7 steps) on 16 vCPUs (AMD EPYC), summing to 2.6 min.", "r²SCAN single point (12 atoms, 324 k-points, spin-polarised, light settings): 80 s on 4 vCPUs (AMD EPYC).", "r²SCAN single point with band energies (12 atoms, 675 k-points, bands at 157 k-points, spin-polarised): 21 s on 16 vCPUs (AMD EPYC).", "Together these used 2.3 vCPU-hours."]}}